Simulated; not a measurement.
{"formula": "Ti4Pd3Au2", "space_group": "C2/m", "property": "plasma frequency and Fermi velocity", "method": {"name": "r²SCAN", "program": "Our DFT code and BoltzTraP2 26.3.1", "known_error": "In our tests on 28 metals, its plasma frequencies missed the measured ones by 13% in the median and were mostly too high, most of all in the magnets Fe and FeSn, at 1.7 and 2.6 times the measured."}, "notes": ["BoltzTraP2 interpolated the bands from 1602 irreducible k-points. The sums over the Fermi surface are at 300 K, without spin–orbit coupling. The plasma frequency is Drude's, unscreened. All electrons are taken to have one mean free path λ, which isn't calculated. Correlations that make electrons heavier are left out.", "These are the figures of the magnetic order that is given, and can change much with that order.", "The remaining notes are on the crystal's structure and ground state.", "r²SCAN can give a metal moments that are too large, or that the real one lacks, and can choose the wrong order."], "values": {"plasma_frequency_eV": 2.59, "rms_fermi_velocity_1e5_m_per_s": 2.53, "resistivity_times_mean_free_path_1e-16_ohm_m2": 20.9, "lowest_plasma_frequency_eV": 2.36, "highest_plasma_frequency_eV": 2.77, "resistivity_times_mean_free_path_along_best_axis_1e-16_ohm_m2": 18.1, "resistivity_times_mean_free_path_along_worst_axis_1e-16_ohm_m2": 25.0}, "structure": {"cell": {"a": 8.882, "b": 4.034, "c": 8.394, "beta": 107.64}, "sites": [["Ti", "4i", 0.0186, 0, 0.3426], ["Ti", "4i", 0.3382, 0, 0.118], ["Pd", "2a", 0, 0, 0], ["Pd", "4i", 0.3379, 0, 0.4423], ["Au", "4i", 0.3265, 0, 0.7852]], "relaxed_in": "r²SCAN", "starting_structure": "a calculated one from the Alexandria database"}, "ground_state": {"method": "r²SCAN", "program": "our DFT code", "energy_above_hull_meV_per_atom": 49, "magnetic_order": "antiferromagnetic"}, "repeats": [{"of": "a sum over the Fermi surface", "report": ["Fermi surface at 300 K, on the structure that our DFT code relaxed, by BoltzTraP2 on VASP's bands in r²SCAN without spin–orbit coupling.", "The plasma frequency is 2.78 eV along b, 2.63 at 5° from [10−1] and 2.36 at 8° from [101], with a root mean square of 2.59. The root-mean-square velocity is 2.53 × 10⁵ m/s. On its own k-mesh and at 300 K, this sum has 0.64 states per eV and atom at the Fermi level.", "With one mean free path for all electrons, the resistivity times that path is 18.0 × 10⁻¹⁶ Ω m² along b, 20.5 at 12° from [10−1] and 25.0 at 15° from [101], with a harmonic mean of 20.8.", "Each run chooses its own uniform k-mesh, which here has 6,144 points, so part of any difference from another run may be the mesh's."], "run_times": {"this_calculation": ["BoltzTraP2, band interpolation and Boltzmann transport, 4 runs (18 atoms, 24 bands): from 5 s (82 irreducible k-points) to 19 s (1,602 irreducible k-points) on 4 vCPUs (AMD EPYC), summing to 37 s."]}}], "notes_on_the_results": {"notes": ["The plasma frequency is 2.77 eV along b, 2.61 at 4° from [10−1] and 2.36 at 7° from [101], with a root mean square of 2.59. On their own k-mesh, these sums have 0.64 states per eV and atom at the Fermi level.", "The resistivity times λ is 18.1 × 10⁻¹⁶ Ω m² along b, 20.8 at 12° from [10−1] and 25.0 at 15° from [101], with a harmonic mean of 20.9."]}, "run_times": {"this_property": ["Our DFT code, r²SCAN single point with band energies, 11 runs (18 atoms, 405 k-points, spin-polarised): from 64 s (bands at 401 k-points) to 5.0 min (bands at 320 k-points) on 16 vCPUs, summing to 26 min.", "BoltzTraP2, band interpolation and Boltzmann transport, 4 runs (18 atoms, 24 bands): from 6 s (213 irreducible k-points) to 22 s (1,602 irreducible k-points) on 4 vCPUs, summing to 43 s.", "Together these used 7.0 vCPU-hours."]}}